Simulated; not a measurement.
{"step": "cyclo[CH(SiI)CHCHCHCH]* → (Cp)* + SiI*", "abbreviations": {"Cp": "cyclopentadienyl, C5H5"}, "face": "hexagonal MoSi₂(10-11)", "about": "Part of a network of reactions for the thermal atomic layer deposition of MoSi2 on itself. The slab was cut from the crystal at rev-vdW-DF2's lattice (a = 4.612, c = 6.600 Å), and is 6.8 Å thick, with its lowest 45% of atoms held and Si outermost. In rev-vdW-DF2 it had the lowest surface energy, by only 0.7%, of 24 endings of 6 low-index faces that aren't polar, each in its smallest cell, at chemical potentials midway between those of the film's equilibria with its two neighbouring solids. In rev-vdW-DF2's tests of this slab with Cl, CO and an adatom, a finer k-mesh than the energies' moved an energy of adsorption by up to 0.02 eV (1.5%), a wider cell (where the site was the same) by 0.02 eV (1.3%), and more held layers by 0.03 eV (2.0%), where the percentages are of those energies' mean size. The solid MoSi2 of a cycle's reactions is the usual form, against which this one's static energy is +0.028 eV an atom in rev-vdW-DF2. The film is taken to be this form of the crystal, though it may grow in another, or be amorphous.", "method": "Plane-wave PAW DFT in our DFT code. rev-vdW-DF2 made the structures and vibrations, from starts that learned potentials proposed, and r²SCAN+rVV10, optB88-vdW and RPBE are single points on those structures. optB88-vdW is close kin to rev-vdW-DF2, so their agreement shows little, and RPBE has no dispersion, so it binds large fragments too weakly. A star marks what is adsorbed. Each fragment is alone in its cell on a clean face, where a film that grows is crowded and rough. Energies are electronic, with no zero-point energy unless they say so. The slab is Mo18Si42, with its lowest 27 atoms held, in a cell of 1.07 nm² by 25 Å, with a dipole correction. Its k-mesh is 2×2 shifted for structures and 3×3 for energies, which are extrapolated from a Gaussian smearing of 0.2 eV. Each energy had a search for lower electronic states. rev-vdW-DF2's also tested for a magnet, and the other methods have spin only where it found one. Wavenumbers are with the slab held still, so by the reduced mass the stretch of a bond to one of its atoms is too low, by up to about half where that atom is much the lighter. Reactants and products are each at their lowest found, and apart, from runs that aren't among those timed here. Atoms count as bonded within 1.22 times the sum of their covalent radii plus 0.1 Å, and hollows of different stacking aren't told apart.", "search": "The learned potential PET-MAD began 18 scans and 40 guesses with the bonds half made, and refined the lowest, which it also tried at 24 other places. Another learned potential climbed from 32 copies of the lowest tops. DFT tried 2 of the lowest paths, and a lower one may exist. Moves between sites and conformers are taken to be faster than the step. One calculator jumped between all these structures, which is the likely cause of any warning on its trajectory's energy.", "known_errors": ["Against 15 barriers of small molecules on Ru, Rh, Ir and NiAl, derived from measurements (three are those of functionals that match molecular beams, one of them RPBE), the mean absolute error was 0.41 eV (46% of the mean size) in rev-vdW-DF2, 0.50 (55%) in r²SCAN+rVV10, 0.35 (39%) in optB88-vdW and 0.16 (18%) in RPBE. On average rev-vdW-DF2 put the 7 from the gas 0.56 eV (77%) too low, the 5 splittings on the surface 0.29 eV (31%) too low and the 3 recombinations 0.28 eV (22%) too high. In rev-vdW-DF2, 29 differences between them of over 0.2 eV (0.87 on average) were 58% off, and 86% had the right sign. So rev-vdW-DF2 missed our pass mark (0.2 eV and 25%, with differences under 50% off and 85% right in sign). RPBE met it. Trends between faces are barely tested. No measured case had a halogen, a precursor or a large ligand, or was on Mo or a silicide.", "A random 162 steps were searched again on PET-MAD alone, about three times as hard and from another seed. In rev-vdW-DF2 its top was over 0.1 eV lower (about 14% of a typical barrier) in 24, and that much higher in 11. Only 10 of the lower ones were converged saddles that lead to the products, and those were at most 0.5 eV lower.", "As a test of the program alone, VASP made r²SCAN+rVV10 single points on the same structures for 1099 steps of smaller fragments without spin. Its barriers differed from our DFT code's by a mean 0.004 eV (0.6% of their mean size), and by at most 0.03."], "outcome": "The top is a saddle that was converged on DFT's forces, with a negative curvature along its mode. DFT relaxations from its two sides gave the structures before and after it. Those could stop at 0.05 eV/Å, so either may be a shelf and no true minimum.", "top_above_the_reactants_eV": {"rev-vdW-DF2": 0.97, "r²SCAN+rVV10": 1.1, "optB88-vdW": 0.88, "RPBE": 0.93, "range": "0.22 eV, 23% of their mean size (0.22 eV without RPBE)"}, "reaction_energy_eV": {"rev-vdW-DF2": 0.46, "r²SCAN+rVV10": 0.49, "optB88-vdW": 0.46, "RPBE": 0.17, "range": "0.32 eV, 81% of their mean size (0.03 eV without RPBE)", "signs": "agree"}, "rates": {"about": "By transition-state theory, at kT/h over the highest in free energy of the top and the two sides, with no tunnelling, diffusion or count of equivalent paths. Where two fragments meet, a constant is per site, and is to be multiplied by both coverages. The adsorbate's atoms vibrate harmonically on a rigid slab, with imaginary modes and those under 50 cm⁻¹ raised to that, which understates the entropy of what is loosely bound.", "°C": [200, 300, 400], "forward": {"rev-vdW-DF2_zero_point_change_to_the_top_eV": -0.03, "rev-vdW-DF2_prefactor_over_the_top_at_300_°C_per_s": "2.1e+13", "log10_rate_constant_per_s": {"rev-vdW-DF2": [3.3, 5.1, 6.3], "r²SCAN+rVV10": [1.9, 3.9, 5.4], "optB88-vdW": [4.2, 5.9, 7.0], "RPBE": [3.7, 5.4, 6.6], "range": [2.3, 2.0, 1.6], "range_without_RPBE": [2.3, 2.0, 1.6]}}, "backward": {"rev-vdW-DF2_zero_point_change_to_the_top_eV": -0.01, "rev-vdW-DF2_prefactor_over_the_top_at_300_°C_per_s": "1.3e+12", "log10_rate_constant_per_s": {"rev-vdW-DF2": [6.7, 7.7, 8.3], "r²SCAN+rVV10": [5.7, 6.8, 7.6], "optB88-vdW": [7.7, 8.5, 9.0], "RPBE": [4.0, 5.4, 6.4], "range": [3.7, 3.1, 2.6], "range_without_RPBE": [2.0, 1.7, 1.4]}}}, "in_rev-vdW-DF2": {"apart": {"cyclo[CH(SiI)CHCHCHCH]*": "I to 1 Si; Si to 2 Mo and 3 Si; C to 1 Si (×2)", "(Cp)*": "C to 1 Si (×2)", "SiI*": "Si to 2 Mo and 3 Si"}, "along_the_path": {"before": {"eV_against_the_top_on_the_structures_mesh": -0.84, "parting_Si2–C3_Å": 1.96, "bonded": "Si to 1 Mo and 1 Si; C to 1 Si (×2)"}, "top": {"eV_against_the_top_on_the_structures_mesh": 0.0, "parting_Si2–C3_Å": 2.91, "bonded": "Si to 1 Mo and 1 Si; C to 1 Si (×2)"}, "after": {"eV_against_the_top_on_the_structures_mesh": -0.64, "parting_Si2–C3_Å": 4.23, "bonded": "Si to 2 Mo and 2 Si; C to 1 Si (×2)"}}, "at_the_top": {"bonds_to_the_slab_Å": {"Si2–Si(s)": [2.37], "Si2–Mo(s)": [2.4], "C9–Si(s)": [1.97], "C11–Si(s)": [2.1]}, "own_bonds_Å": {"I1–Si2": 2.53, "C3–C5": 1.41, "C5–C7": 1.39, "C7–C9": 1.47, "C3–C11": 1.45, "C9–C11": 1.53}, "bader_charge_e": -0.87, "bader_charges_e": {"I1": -0.46, "Si2": 0.4, "C3": -0.08, "C5": -0.03, "C7": -0.05, "C9": -0.54, "C11": -0.4}, "work_function_eV": {"clean": 5.07, "with_it": 4.37}, "d_band_centre_of_the_bonded_atoms_when_clean_eV": -0.1, "largest_move_of_a_slab_atom_Å": 0.82, "wavenumbers_cm-1": "91i 32 40 78 89 106 148 177 235 281 316 377 559 632 729 759 785 803 864 903 919 954 984 1036 1062 1082 1183 1230 1309 1393 1430 2938 3033 3099 3116 3124", "structure_Å": "I1 0.00 0.00 2.74; Si2 -0.85 1.50 0.90; C3 -0.17 3.78 2.57; H4 0.44 2.97 2.95; C5 -1.56 3.94 2.76; H6 -2.22 3.19 3.20; C7 -1.96 5.18 2.29; H8 -2.99 5.56 2.28; C9 -0.81 5.93 1.78; H10 -0.64 6.91 2.26; C11 0.37 4.95 1.91; H12 1.31 5.36 2.30; Mo(s) -0.17 2.45 -1.21; Si(s) -3.03 0.86 0.27; Si(s) -1.09 6.41 -0.11; Si(s) 0.99 4.44 -0.03"}}, "notes_on_the_results": {"doubts": ["The top moves an atom of the slab by 0.82 Å, so it doesn't simply lie on the face as that was cut."]}, "run_times": ["a search for a fragment's poses with the learned potential PET-MAD (72 atoms): 904 s on 16 vCPUs (Intel Xeon).", "a search for a step's saddles with the learned potential PET-MAD (72 atoms): 630 s on 16 vCPUs (AMD EPYC).", "rev-vdW-DF2 search for a saddle and its ends in our DFT code, with the learned potential PET-MAD choosing the steps (72 atoms): 684 s on 16 vCPUs (AMD EPYC).", "rev-vdW-DF2 relaxation of a slab in our DFT code (60 atoms): 35 s on 16 vCPUs (Intel Xeon).", "rev-vdW-DF2 single point on a slab in our DFT code, with a search for lower electronic states, 3 runs (60 to 72 atoms): 21 to 401 s each on 16 vCPUs (AMD EPYC, Intel Xeon).", "r²SCAN+rVV10 single point on a slab in our DFT code, with a search for lower electronic states, 2 runs (60 to 72 atoms): 94 to 215 s each on 16 vCPUs (Intel Xeon).", "optB88-vdW single point on a slab in our DFT code, with a search for lower electronic states, 2 runs (60 to 72 atoms): 32 to 38 s each on 16 vCPUs (AMD EPYC, Intel Xeon).", "RPBE single point on a slab in our DFT code, with a search for lower electronic states, 2 runs (60 to 72 atoms): 33 to 50 s each on 16 vCPUs (Intel Xeon).", "searches for saddles and their ends with a learned potential, and not DFT (72 atoms): 12 s on one shared H100.", "rev-vdW-DF2 force constants of an adsorbate by finite differences in our DFT code, 2 runs (72 atoms): 334 to 691 s each on 16 vCPUs (AMD EPYC, Intel Xeon)."]}